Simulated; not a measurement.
{"formula": "Al", "space_group": "Fm-3m", "property": "dilute substitutional solute", "of": {"solute": "Ti"}, "method": {"name": "r²SCAN supercell, relaxed in a fixed cell and corrected for its strain", "program": "dft", "known_error": "In pure non-magnetic metals, plain r²SCAN missed 22 measured heats of solution by 0.13 eV on average and up to 0.5, 32 changes of volume by 0.6 Å³ and up to 3.8, with transition metals' the worst, and 18 bindings with a vacancy by 0.07 eV and up to 0.2, and all three heats at saturation were 0.3 to 0.7 eV too high."}, "notes": ["One atom of Ti took the place of one of Al in a supercell of 48 atoms that repeats every 9.8 Å, and the atoms were relaxed in the fixed cell.", "No site between the atoms was calculated. Each relaxation kept its starting symmetry, so a lower form with less would have been missed. Zero-point motion and the entropy of vibrations are left out."], "caution": "The crystal's structure or ground state is in some doubt; see the notes after the results.", "values": {"replaces": "Al", "heat_of_solution_from_its_element_eV": -1.16, "heat_of_solution_at_saturation_eV": 0.6, "change_of_volume_Å3_per_solute_atom": 0.7, "strongest_binding_with_a_neighbouring_vacancy_eV": -0.31}, "structure": {"cell": {"a": 3.993}, "sites": [["Al", "4a", 0, 0, 0]], "relaxed_in": "r²SCAN", "starting_structure": "a measured one from the Crystallography Open Database"}, "ground_state": {"method": "r²SCAN", "program": "dft", "energy_above_hull_meV_per_atom": 0, "magnetic_order": "none"}, "notes_on_the_results": {"notes": ["Its heat of solution is −1.16 eV, counted from ω-Ti (space group P6/mmm, lower in r²SCAN than its usual form), so dissolving it gives off heat. At saturation the heat is 0.60 eV, with a chemical potential, counted from the element at 0 K, of −1.76 eV for Ti, in equilibrium with solid TiAl₃. The higher that is, the less dissolves.", "Relaxing moves the nearest atoms: 12 Al by 0.02 Å inwards on average. By the cell's stress and the host's bulk modulus, each atom of Ti would swell the crystal by 0.7 Å³, or 5% of a mean atom's volume. The Ti has next to no moment.", "Its binding energy with a vacancy of Al at 2.82 Å is −0.31 eV, so they repel. There the Ti moves 0.02 Å away from the empty site. That is counted from the solute and the vacancy in cells of their own, with every cell corrected for its strain.", "The remaining notes are on the crystal's structure and ground state.", "Learned potentials relaxed some other structures of this formula and put them higher, and DFT didn't calculate them, so one may still be lower."]}, "run_times": {"this_property": ["Choice of a supercell: 5 s on 16 vCPUs (Intel Xeon).", "r²SCAN single point, 3 runs (1 atom, 10,080 k-points): 21 to 46 s each on 4 vCPUs (Intel Xeon), summing to 1.8 min.", "r²SCAN single point, 5 runs: from 18 s (48 atoms, 3×3×3 k-mesh, spin-polarised) to 99 s (47 atoms, 210 k-points) on 16 vCPUs, summing to 4.5 min.", "r²SCAN relaxation in a fixed cell, 6 runs (3×3×3 k-mesh): from 8 s (48 atoms, 4 steps) to 23 s (47 atoms, 4 steps) on 16 vCPUs, summing to 94 s.", "Together these used 1.8 vCPU-hours.", "Its runs, timed or not, include those on the perfect crystal, but not any shared ones behind its elements' energies and its competing phases."]}}